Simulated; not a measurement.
{"formula": "CaGeSe2", "space_group": "Pm", "property": "Seebeck coefficient against doping and temperature", "of": {"carriers": "holes"}, "method": {"name": "Boltzmann equation at a constant relaxation time, on HSE06's bands with spin–orbit coupling, as our own script fitted them to its levels and r²SCAN's", "program": "The DFT code and BoltzTraP2 26.3.1", "known_error": "In our tests on 16 doped crystals with gaps under 1 eV in r²SCAN, it missed 66 measured coefficients by 20 μV/K in the median, and nine in ten by under 70."}, "notes": ["BoltzTraP2 interpolated the bands from 637 k-points that symmetry leaves distinct, and misses further points near the edges by about 1 meV.", "Each mass is that of one parabolic band with as many holes and the same conductivity or Seebeck coefficient.", "The values without an axis are for grains of all orientations side by side. In so low a symmetry the axes are the conductivity's principal ones, which are found anew at each doping and temperature.", "While one sign of carrier conducts, the coefficient depends on how the relaxation time changes with energy, and not on its length. The second set of values has scattering in proportion to the density of states, which in doped crystals missed measurements by more, nearly always falling short, and sometimes had the wrong sign.", "Doping only moves the Fermi level in the static crystal's bands, which is crude at 10²¹ per cm³. Phonon drag and polarons are left out, and whether the crystal can be so doped or so heated isn't calculated."], "caution": "Some of these results are doubtful; see the notes after them.", "values": {"net_doping_per_cm3": [1e+18, 1e+19, 1e+20, 1e+21], "seebeck_coefficient_microvolt_per_K": {"300 K": [345, 175, 91, 34], "600 K": [496, 308, 166, 67], "900 K": [587, 397, 225, 97]}, "seebeck_coefficient_with_scattering_by_density_of_states_microvolt_per_K": {"300 K": [263, 94, 14, 5], "600 K": [377, 190, 62, 18], "900 K": [453, 265, 109, 33]}, "seebeck_coefficient_by_axis_microvolt_per_K": {"best conducting": {"300 K": [336, 169, 97, 35], "600 K": [498, 312, 174, 68], "900 K": [594, 404, 233, 98]}, "second": {"300 K": [358, 186, 95, 29], "600 K": [504, 315, 166, 60], "900 K": [586, 396, 220, 91]}, "third": {"300 K": [344, 170, 64, 44], "600 K": [471, 282, 141, 83], "900 K": [565, 374, 212, 111]}}, "conductivity_over_relaxation_time_1e18_per_ohm_m_s": {"300 K": [0.098, 0.89, 7.1, 59], "600 K": [0.08, 0.78, 6.9, 58], "900 K": [0.071, 0.7, 6.6, 56]}, "conductivity_over_relaxation_time_by_axis_1e18_per_ohm_m_s": {"best conducting": {"300 K": [0.14, 1.2, 9.8, 92], "600 K": [0.11, 1.1, 9.7, 89], "900 K": [0.1, 0.99, 9.5, 86]}, "second": {"300 K": [0.099, 0.96, 8.4, 62], "600 K": [0.089, 0.88, 8.2, 61], "900 K": [0.081, 0.8, 7.6, 59]}, "third": {"300 K": [0.055, 0.51, 3.2, 23], "600 K": [0.041, 0.39, 2.9, 23], "900 K": [0.032, 0.31, 2.7, 23]}}, "undoped_seebeck_coefficient_microvolt_per_K": {"600 K": -71, "900 K": -61}, "undoped_seebeck_coefficient_with_scattering_by_density_of_states_microvolt_per_K": {"600 K": -55, "900 K": -165}, "undoped_seebeck_coefficient_by_axis_microvolt_per_K": {"best conducting": {"600 K": -85, "900 K": -74}, "second": {"600 K": -148, "900 K": -90}, "third": {"600 K": 206, "900 K": 84}}, "undoped_conductivity_over_relaxation_time_1e18_per_ohm_m_s": {"600 K": 0.00012, "900 K": 0.0073}, "undoped_conductivity_over_relaxation_time_by_axis_1e18_per_ohm_m_s": {"best conducting": {"600 K": 0.00016, "900 K": 0.01}, "second": {"600 K": 0.00014, "900 K": 0.0087}, "third": {"600 K": 4.7e-05, "900 K": 0.0027}}, "undoped_carriers_of_each_sign_per_cm3": {"600 K": 690000000000000.0, "900 K": 4.6e+16}, "fermi_level_below_the_valence_band_top_eV": {"300 K": [-0.03, 0.04, 0.17, 0.45], "600 K": [-0.15, -0.02, 0.14, 0.44], "900 K": [-0.29, -0.11, 0.1, 0.42]}, "conductivity_mass_in_electron_masses": {"300 K": [0.29, 0.32, 0.39, 0.48], "600 K": [0.35, 0.36, 0.41, 0.49], "900 K": [0.4, 0.4, 0.43, 0.5]}, "seebeck_mass_in_electron_masses": {"300 K": [0.31, 0.36, 0.7, 1.1], "600 K": [0.51, 0.54, 0.76, 1.1], "900 K": [0.71, 0.73, 0.85, 1.2]}, "highest_power_factor_over_relaxation_time_1e10_W_per_m_K2_s": {"300 K": 7.8, "600 K": 26, "900 K": 53}, "doping_at_that_power_factor_per_cm3": {"300 K": 2e+20, "600 K": 1e+21, "900 K": 1e+21}, "seebeck_coefficient_at_that_power_factor_microvolt_per_K": {"300 K": 72, "600 K": 67, "900 K": 97}, "with_a_coefficient_of_at_least_100_microvolt_per_K": {"highest_power_factor_over_relaxation_time_1e10_W_per_m_K2_s": {"300 K": 4.5, "600 K": 25, "900 K": 53}, "doping_at_that_power_factor_per_cm3": {"300 K": 6e+19, "600 K": 4e+20, "900 K": 9e+20}, "seebeck_coefficient_at_that_power_factor_microvolt_per_K": {"300 K": 101, "600 K": 100, "900 K": 100}}, "gap_of_these_bands_eV": 1.05}, "structure": {"cell": {"a": 4.203, "b": 4.056, "c": 5.879, "beta": 91.19}, "sites": [["Ca", "1a", 0, 0, 0], ["Ge", "1b", 0.4433, 0.5, 0.5369], ["Se", "1a", 0.0406, 0, 0.5036], ["Se", "1b", 0.4957, 0.5, 0.9758]], "relaxed_in": "r²SCAN+rVV10", "starting_structure": "a calculated one from the Alexandria database"}, "ground_state": {"method": "r²SCAN+rVV10", "program": "dft", "energy_above_hull_meV_per_atom": 37, "magnetic_order": "none"}, "notes_on_the_results": {"notes": ["The bands are r²SCAN's, corrected by a fit to HSE06's own levels at 74 k-points. Near the edges the fit misses a point that is left out of it by about 2 meV, on average.", "The bands have a gap of 1.05 eV, against a gap of 0.89 eV in r²SCAN with spin–orbit coupling.", "Within 0.3 eV of their top, the valence bands have maxima at a point near k = (0.5, 0.04, −0.5) (2 valleys, in one spin–orbit branch) and at the zone-boundary point k = (0, 0.5, 0.5) (one valley, 0.20 eV lower). Here k is in the reciprocal axes of the conventional cell. Valleys with a barrier of under 15 meV between them count as one. Where the coupling parts the spins, a valley that is named for a point may lie beside it.", "The undoped values hang on the gap, and the coefficient above all on the assumption that electrons and holes have the same relaxation time. At 600 and 900 K they hold only for a perfect crystal, since a real one's defects can outnumber so few carriers. At 300 K the gap is too wide for the sums to give them.", "The highest power factor is sought among the dopings of 10¹⁷ to 10²¹ per cm³ that give the coefficient the carriers' own sign, and leave the Fermi level within 0.5 eV of the gap. At 600 and 900 K it is still rising at one of those limits. At 300, 600 and 900 K its coefficient is under 100 μV/K in size, so the carriers' own conduction of heat would leave a poor thermoelectric.", "The remaining notes are on the crystal's structure and ground state.", "At its size, the gap in r²SCAN+rVV10 is typically 20 to 40% too narrow, by our tests, and can be under half the real one."]}, "run_times": {"this_property": ["r²SCAN single point, 2 runs (4 atoms): 6 s (96 k-points) and 21 s (392 k-points) on 4 vCPUs (Intel Xeon).", "r²SCAN single point with band energies, 4 runs (4 atoms, 96 k-points): from 6 s (bands at 34 k-points) to 12 s (bands at 181 k-points) on 4 vCPUs, summing to 35 s.", "r²SCAN+SOC single point with band energies, 5 runs (4 atoms, 96 k-points): from 10 s (bands at 146 k-points) to 33 s (bands at 133 k-points) on 16 vCPUs, summing to 1.9 min.", "r²SCAN+SOC single point with band energies, 3 runs (4 atoms, 96 k-points): from 9 s (bands at 4 k-points) to 15 s (bands at 19 k-points) on 4 vCPUs (Intel Xeon), summing to 36 s.", "Gaussian-process model of a hybrid's correction to the bands, 3 runs: 2 s each on 4 vCPUs (AMD EPYC), summing to 6 s.", "HSE06+SOC single point with band energies, 2 runs (4 atoms, 64 k-points, light settings): 60 s (bands at 28 k-points) and 66 s (bands at 20 k-points) on 16 vCPUs (AMD EPYC).", "BoltzTraP2, band interpolation and Boltzmann transport (4 atoms, 8 bands, 637 irreducible k-points): 10 s on 4 vCPUs (AMD EPYC).", "BoltzTraP2, band interpolation and search for valleys (4 atoms, 8 bands, 637 irreducible k-points): 8 s on 4 vCPUs (AMD EPYC).", "Together these used 71 vCPU-minutes."]}}